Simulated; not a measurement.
{"formula": "MgGa2O4", "space_group": "Cm", "property": "effective masses", "method": {"name": "r²SCAN without spin–orbit coupling or phonons, as the bare bands' conductivity masses, averaged over each edge's carriers at 300 K", "program": "The DFT code and BoltzTraP2 26.3.1", "known_error": "We have no test on bands as narrow as its holes', whose masses depend strongly on the functional, and whose real carriers often hop as small polarons, while in our tests the electrons' masses of 12 semiconductors were 8% off HSE06's."}, "notes": ["A carrier's mass is the harmonic mean over directions.", "The distance to the next band is the least at one k-point, among the states within 0.1 eV of the edge.", "Coordinates of k are in the reciprocal axes of the conventional cell.", "The remaining notes are on the crystal's structure and ground state.", "The gap in r²SCAN is typically 20 to 30% too narrow, by our tests."], "caution": "The crystal's structure or ground state is in some doubt; see the notes after the results.", "values": {"electron_mass_mₑ": 0.3, "electron_masses_by_direction_mₑ": {"at 22° from the normal to the bc plane": 0.29, "at 13° from [10−1]": 0.3, "along b": 0.31}, "electron_density_of_states_mass_mₑ": 0.29, "effective_density_of_conduction_states_at_300_K_per_cm3": 4e+18, "conduction_bottom_at": "Γ", "distance_to_the_next_conduction_band_eV": 1.12, "hole_mass_mₑ": 5.8, "hole_masses_by_direction_mₑ": {"at 5° from the normal to the bc plane": 3.1, "along b": 7.7, "at 5° from c": 16}, "hole_density_of_states_mass_mₑ": 12, "effective_density_of_valence_states_at_300_K_per_cm3": 1e+21, "valence_top_at": "near k = (0.19, 0.21, −0.21)", "distance_to_the_next_valence_band_eV": 0.0}, "structure": {"cell": {"a": 10.115, "b": 5.895, "c": 14.3, "beta": 90.08}, "sites": [["Mg", "2a", 0, 0, 0], ["Mg", "2a", 0.0052, 0, 0.6243], ["Mg", "2a", 0.1666, 0, 0.1664], ["Mg", "2a", 0.3327, 0, 0.3331], ["Mg", "2a", 0.5007, 0, 0.4984], ["Mg", "2a", 0.8347, 0, 0.834], ["Ga", "2a", 0.327, 0, 0.7068], ["Ga", "2a", 0.3402, 0, 0.9573], ["Ga", "2a", 0.6604, 0, 0.0444], ["Ga", "2a", 0.6666, 0, 0.6616], ["Ga", "2a", 0.6727, 0, 0.2868], ["Ga", "2a", 0.9932, 0, 0.3778], ["Ga", "4b", 0.0827, 0.247, 0.8342], ["Ga", "4b", 0.2487, 0.2527, 0.4985], ["Ga", "4b", 0.4166, 0.2499, 0.1667], ["O", "2a", 0.0073, 0, 0.7627], ["O", "2a", 0.1644, 0, 0.9129], ["O", "2a", 0.1705, 0, 0.4211], ["O", "2a", 0.3293, 0, 0.5766], ["O", "2a", 0.3379, 0, 0.0889], ["O", "2a", 0.4946, 0, 0.2445], ["O", "2a", 0.5077, 0, 0.7509], ["O", "2a", 0.6618, 0, 0.9103], ["O", "2a", 0.67, 0, 0.4177], ["O", "2a", 0.821, 0, 0.5782], ["O", "2a", 0.8381, 0, 0.0871], ["O", "2a", 0.9954, 0, 0.2445], ["O", "4b", 0.075, 0.2413, 0.0868], ["O", "4b", 0.096, 0.2701, 0.5796], ["O", "4b", 0.2417, 0.2641, 0.7504], ["O", "4b", 0.2584, 0.2408, 0.2448], ["O", "4b", 0.4078, 0.2418, 0.4204], ["O", "4b", 0.4242, 0.2568, 0.9131]], "relaxed_in": "r²SCAN", "starting_structure": "a calculated one from the Alexandria database"}, "ground_state": {"method": "r²SCAN", "program": "dft", "energy_above_hull_meV_per_atom": 12, "magnetic_order": "none"}, "notes_on_the_results": {"notes": ["The valence band comes within 0.02 eV of its top at Γ too.", "The remaining notes are on the crystal's structure and ground state.", "The crystal lies 12 meV per atom above another structure of this formula, one from OQMD in space group P4_122."]}, "run_times": {"this_property": ["r²SCAN single point with band energies, 6 runs (42 atoms, 24 k-points): from 24 s (bands at 39 k-points) to 2.9 min (bands at 320 k-points) on 16 vCPUs (AMD EPYC), summing to 12 min.", "r²SCAN single point with band energies (42 atoms, 24 k-points, bands at 1 k-point): 27 s on 4 vCPUs (AMD EPYC).", "BoltzTraP2, band interpolation and Boltzmann transport (42 atoms, 17 bands, 661 irreducible k-points): 22 s on 4 vCPUs (AMD EPYC).", "Together these used 3.2 vCPU-hours."]}}